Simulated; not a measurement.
{"formula": "KBCl4", "space_group": "P2_1/m", "property": "effective masses", "method": {"name": "r²SCAN+rVV10 without spin–orbit coupling or phonons, as the bare bands' conductivity masses, averaged over each edge's carriers at 300 K", "program": "The DFT code and BoltzTraP2 26.3.1", "known_error": "We have no test on bands as narrow as its holes', whose masses depend strongly on the functional, and whose real carriers often hop as small polarons, while in our tests the electrons' masses of 12 semiconductors were 8% off HSE06's."}, "notes": ["A carrier's mass is the harmonic mean over directions.", "The distance to the next band is the least at one k-point, among the states within 0.1 eV of the edge.", "Coordinates of k are in the reciprocal axes of the conventional cell.", "The remaining notes are on the crystal's structure and ground state.", "The gap of a halide in r²SCAN+rVV10 is typically 25 to 35% too narrow, by our tests."], "caution": "The crystal's structure or ground state is in some doubt; see the notes after the results.", "structure": {"cell": {"a": 5.892, "b": 9.005, "c": 6.028, "beta": 98.04}, "sites": [["K", "2e", 0.1272, 0.25, 0.2257], ["B", "2e", 0.612, 0.25, 0.7283], ["Cl", "2e", 0.2978, 0.25, 0.7423], ["Cl", "2e", 0.6561, 0.25, 0.4289], ["Cl", "4f", 0.2545, 0.5832, 0.1261]], "relaxed_in": "r²SCAN+rVV10", "starting_structure": "a calculated one from the Open Quantum Materials Database"}, "values": {"electron_mass_mₑ": 0.63, "electron_masses_by_direction_mₑ": {"at 2° from [101]": 0.61, "along b": 0.64, "along [10−1]": 0.66}, "electron_density_of_states_mass_mₑ": 0.64, "effective_density_of_conduction_states_at_300_K_per_cm3": 1.3e+19, "conduction_bottom_at": "Γ", "distance_to_the_next_conduction_band_eV": 0.26, "hole_mass_mₑ": 5.0, "hole_masses_by_direction_mₑ": {"along a": 3.1, "normal to the ab plane": 5.0, "along b": 12}, "hole_density_of_states_mass_mₑ": 7.7, "effective_density_of_valence_states_at_300_K_per_cm3": 5.3e+20, "valence_top_at": "zone-boundary point k = (0.5, 0, −0.5)", "distance_to_the_next_valence_band_eV": 0.0}, "ground_state": {"method": "r²SCAN+rVV10", "program": "dft", "energy_above_hull_meV_per_atom": 12, "magnetic_order": "none"}, "notes_on_the_results": {"notes": ["Two bands meet at the valence top, to within 5 meV.", "The remaining notes are on the crystal's structure and ground state.", "The crystal lies 12 meV per atom above another structure of this formula, one from our own calculations in space group I-42m."]}, "run_times": {"this_property": ["r²SCAN+rVV10 single point with band energies, 5 runs (12 atoms, 36 k-points): from 8 s (bands at 266 k-points) to 17 s (bands at 320 k-points) on 16 vCPUs (Intel Xeon), summing to 58 s.", "BoltzTraP2, band interpolation and Boltzmann transport (12 atoms, 8 bands, 579 irreducible k-points): 5 s on 4 vCPUs (AMD EPYC).", "Together these used 16 vCPU-minutes."]}}